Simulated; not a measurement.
{"formula": "Ca2Zn2Ga", "space_group": "C2/m", "property": "orbital make-up of the electronic states", "method": {"name": "r²SCAN, with Löwdin's projections of the states", "program": "our DFT code", "known_error": "In our tests on 61 crystals, our DFT code and VASP agreed within 0.05 eV on a centre and 1 point on a share nine times in ten, but another choice of orbitals often changes a share by 10 to 60% of itself, and typically moves a centre by 0.1 eV, or by 0.3 for an early metal's d and 0.7 for a metal's p."}, "notes": ["Our DFT code projects the states on free atoms' orbitals, made orthogonal by Löwdin's method, and our own script averages over energy, so counts and shares are approximate.", "A shell's centre is the mean energy of the middle 80% of its filled states, over all its element's atoms, and its marks are the means around their 10% and 90% points. Its count includes its share of the bonds, so a formally empty shell has one too.", "In our tests against measurement (in arXiv:1505.05245 and arXiv:2007.11150), r²SCAN put the d states of Zn and Cd 1.6 to 3.2 eV too high.", "Energies are from the Fermi level, and states are counted down to −17 eV. A shell may have gaps between its marks, so its centre is a mean and needn't be a level. Weight in a distant band can pull a mark far out, and the centre too.", "Densities of states are of both spins, and are converged to about 5%, except beside narrow peaks and in dips. Those at the Fermi level are averaged over about 0.1 eV, so beside a steep edge they take in its tail.", "The rest of the states lies in shells that aren't named, such as most elements' outer s, or in no orbital, as between the atoms. Most metals' empty p shells aren't projected on, so their neighbours' counts and shares take in part of that weight.", "The empty d shell of Ca is projected on for the shares, and not for the counts.", "The d shell of Ca is wide enough to take in part of the neighbours' states, so its weight at the Fermi level can be too high."], "values": {"filled_shells": {"Zn 3d": {"electrons_per_atom": 10.0, "centre_eV": -7.3, "lower_mark_eV": -7.6, "upper_mark_eV": -7.1}, "Ga 4s": {"electrons_per_atom": 1.6, "centre_eV": -6.09, "lower_mark_eV": -8.2, "upper_mark_eV": -2.3}, "Ga 4p": {"electrons_per_atom": 3.6, "centre_eV": -1.94, "lower_mark_eV": -5.3, "upper_mark_eV": -0.3}}, "states_at_the_fermi_level_per_eV_per_atom": 0.53, "mean_states_per_eV_per_atom_in_ranges_from_the_fermi_level": {"−1.5 to 0 eV": 0.51, "−0.3 to 0 eV": 0.56, "0 to 0.3 eV": 0.47, "0 to 1.5 eV": 0.5}, "shares_at_the_fermi_level_percent": {"Ca 3d": 43, "Ga 4p": 26, "Ga 4s": 1, "Zn 3d": 1, "the rest": 29}, "states_at_the_fermi_level_per_eV_per_atom_of_its_element": {"Ca 3d": 0.56, "Zn 3d": 0.01, "Ga 4s": 0.024, "Ga 4p": 0.7}}, "structure": {"cell": {"a": 10.719, "b": 4.423, "c": 10.883, "beta": 117.3}, "sites": [["Ca", "4i", 0.0199, 0, 0.3406], ["Ca", "4i", 0.1991, 0, 0.1121], ["Zn", "4i", 0.3586, 0, 0.4411], ["Zn", "4i", 0.4979, 0, 0.115], ["Ga", "4i", 0.2721, 0, 0.6542]], "relaxed_in": "r²SCAN", "starting_structure": "a calculated one from the Alexandria database"}, "ground_state": {"method": "r²SCAN", "program": "our DFT code", "energy_above_hull_meV_per_atom": 23, "magnetic_order": "none"}, "notes_on_the_results": {"notes": ["Within 1.5 eV of the Fermi level the density of states, per eV and atom and averaged over about 0.1 eV, is highest (0.64) at +1.45 eV. Within 1.5 eV of the Fermi level it is lowest (0.35) at −1.35 eV."]}, "run_times": {"this_property": ["Our DFT code, r²SCAN single point with density of states, 2 runs (10 atoms, 9×9×9 k-mesh, 17×17×17 k-mesh for the density of states): 1.7 to 1.9 min each on 16 vCPUs (AMD EPYC).", "Of these, the runs added for the analysis of the shells (methods run: r²SCAN) used 31 vCPU-minutes.", "Of these, the runs added for the analysis of the Fermi level (methods run: r²SCAN) used 27 vCPU-minutes.", "A calculation may also rest on runs that weren't added for it."]}}